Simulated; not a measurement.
{"formula": "La3RuGe", "space_group": "Pm", "property": "relaxed structure and formation energy", "method": {"name": "r²SCAN", "program": "dft", "known_error": "On alloys and other crystals with few anions or none in our tests, it missed measured formation enthalpies by 0.05 eV per atom and volumes by 1.5% on average. Its competing phases and elements may have used any of our builds. Put on one zero, their energies agreed within 0.13 meV per atom in nine of ten, but about one magnetic run in fifty ended in another state."}, "notes": ["The hull is built from a list of measured and predicted phases of these elements, in the same method. Most of those were relaxed by a learned potential and then loosely by DFT, which in a few left the potential's cell as it was.", "In our tests the cohesive energies of 22 transition metals missed by 0.4 eV per atom on average, and a compound carries its elements' errors in proportion.", "The states at the Fermi level are averaged over about 0.1 eV.", "A label such as La1 counts that element's sites, in the structure's order.", "The crystal's structure is within 0.1 Å of space group Amm2.", "The formation energy is relative to double hcp La, hcp Ru and diamond Ge.", "Our list of phases has no other structure of this formula, so none was compared."], "caution": "Some of these results are doubtful; see the notes after them.", "values": {"formation_energy_eV_per_atom": -0.6, "energy_above_hull_meV_per_atom": 31, "cohesive_energy_eV_per_atom": 4.99, "band_gap_eV": 0.0, "states_at_fermi_level_per_eV_per_atom": 0.63, "unenhanced_sommerfeld_coefficient_mJ_per_K2_per_mol_of_atoms": 1.48, "density_g_per_cm3": 6.9, "volume_Å3_per_atom": 28.42, "magnetic_order": "ferromagnetic", "kind_of_order_is_decided_in_this_method": false, "net_moment_μB_per_formula_unit": 0.2, "dimensions_of_bonding": 3, "is_polar": true, "nearest_neighbours_Å": {"La–Ru": 2.35, "La–Ge": 3.03}, "neighbours": {"La1": "2 Ru at 2.35 and 3.51 Å, 4 Ge at 3.49 Å and 6 La (2 at 3.53, 2 at 3.85 and 2 at 3.86 Å)", "La2": "1 Ru at 2.91 Å, 4 Ge (2 at 3.43 and 2 at 3.44 Å) and 6 La (2 at 3.59, 2 at 3.76 and 2 at 4.01 Å)", "La3": "1 Ru at 2.91 Å, 4 Ge (2 at 3.43 and 2 at 3.44 Å) and 7 La at 3.58 to 4.13 Å", "La4": "2 Ru at 2.57 Å (138° apart), 2 Ge at 3.20 Å and 8 La at 3.53 to 3.86 Å", "La5 and La6": "2 Ru at 2.98 to 2.99 Å, 2 Ge at 3.03 to 3.07 Å and 8 La at 3.53 to 4.02 Å [2 more Ru at 3.87 to 3.90 Å]", "Ru1": "5 La (2 at 2.57, 2 at 2.91 and 1 at 3.51 Å) and 1 Ru at 2.58 Å", "Ru2": "5 La (1 at 2.35, 2 at 2.98 and 2 at 2.99 Å) and 1 Ru at 2.58 Å", "Ge1 and Ge2": "9 La at 3.03 to 3.49 Å"}, "lowest_mixture_of_other_formulas": [{"formula": "La5RuGe2", "space_group": "Pnma", "share_of_atoms": 0.6, "formation_energy_eV_per_atom": -0.726, "structure_is_by_analogy": true}, {"formula": "La2Ru", "space_group": "Pnma", "share_of_atoms": 0.225, "formation_energy_eV_per_atom": -0.319, "structure_is_from": "OQMD"}, {"formula": "La3Ru2Ge2", "space_group": "Pbcm", "share_of_atoms": 0.175, "formation_energy_eV_per_atom": -0.709, "structure_is_by_analogy": true}], "energy_above_that_mixture_meV_per_atom": 31}, "structure": {"cell": {"a": 8.17, "b": 4.805, "c": 8.189, "beta": 117.83}, "sites": [["La", "1a", 0, 0, 0], ["La", "1a", 0.1499, 0, 0.5571], ["La", "1a", 0.5575, 0, 0.1478], ["La", "1b", 0.3068, 0.5, 0.3056], ["La", "1b", 0.5855, 0.5, 0.838], ["La", "1b", 0.8368, 0.5, 0.5849], ["Ru", "1a", 0.417, 0, 0.4149], ["Ru", "1a", 0.7203, 0, 0.7225], ["Ge", "1b", 0.2403, 0.5, 0.888], ["Ge", "1b", 0.8891, 0.5, 0.2414]], "relaxed_in": "r²SCAN", "before_relaxation": {"source": "a calculated one from the Open Quantum Materials Database", "space_group": "Pm", "cell": {"a": 8.019, "b": 4.813, "c": 8.272, "beta": 117.19}, "sites": [["La", "1a", 0, 0, 0], ["La", "1a", 0.1607, 0, 0.5554], ["La", "1a", 0.5573, 0, 0.1334], ["La", "1b", 0.3035, 0.5, 0.2888], ["La", "1b", 0.5841, 0.5, 0.8413], ["La", "1b", 0.8183, 0.5, 0.5759], ["Ru", "1a", 0.4269, 0, 0.4015], ["Ru", "1a", 0.6986, 0, 0.7289], ["Ge", "1b", 0.2246, 0.5, 0.8774], ["Ge", "1b", 0.8913, 0.5, 0.2438]]}}, "notes_on_the_results": {"notes": ["DFT reaches this structure both by itself and after a learned potential has taken the relaxation's first steps. No distortion of lower symmetry was looked for, except any that an order of spins or orbitals brings, so the crystal may be unstable against one.", "Its moments are too faint for the states to be ranked, so the kind of order isn't decided.", "The relaxed crystal is itself among the listed phases, one from OQMD.", "DFT often gives a metal weak moments that the real one lacks, so this one's may not be real."]}, "run_times": {"relaxation_and_ground_state": ["The learned potential PET-MAD, first guess at the structure, which DFT may not use (10 atoms): 13 s on 4 vCPUs (Intel Xeon).", "r²SCAN single point, 3 runs (10 atoms): from 25 s (120 k-points, light settings) to 58 s (36 k-points, spin-polarised) on 4 vCPUs (AMD EPYC), summing to 2.2 min.", "r²SCAN single point, 9 runs (10 atoms, 120 k-points, spin-polarised, light settings): 16 to 27 s each on 16 vCPUs (AMD EPYC), summing to 3.2 min.", "r²SCAN relaxation, 6 runs (10 atoms, spin-polarised): from 40 s (60 k-points, 6 steps) to 3.9 min (144 k-points, 9 steps) on 16 vCPUs (AMD EPYC), summing to 12 min.", "r²SCAN single point with band energies (10 atoms, 300 k-points, bands at 252 k-points, spin-polarised): 98 s on 16 vCPUs (AMD EPYC).", "Together these used 4.7 vCPU-hours."]}}